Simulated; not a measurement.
{"material": "A free film of cubic (fluorite, Fm-3m) CeO2 with (111) faces, 2 layers of cations thick, at its crystal's own lattice, bare", "series": ["A free film of cubic (fluorite, Fm-3m) CeO2 with (111) faces, at its crystal's own lattice, bare. What changes is the thickness."], "method": "Plane-wave PAW DFT in VASP 6.6.1, with static nuclei and a 600 eV cutoff, on a neutral periodic film of Ce8O16 with 14 Å of vacuum and a dipole correction. It was cut from the crystal's r²SCAN+rVV10 structure (indexed on a cell of 5.427, 5.427 and 5.427 Å at 90.0°, 90.0° and 90.0°), with a face of 7.675 × 7.675 Å at 60.0°. Energies are on a 1×2 k-mesh that is shifted off Γ. Levels are on a 2×2 one with Γ, which can miss a band's edge, and so are HSE06's energies, as differences from r²SCAN+rVV10's. One-shot HSE06 is HSE06's energy and levels on r²SCAN+rVV10's orbitals, without self-consistency. There is no vibrational energy, substrate or electrode. The learned potential PET-MAD, with an electrostatic term of ours, relaxed 262 arrangements of a face on 1 cut between the layers of cations, with the inside held, and then 10 whole films. With its steps, r²SCAN+rVV10 relaxed 1 structure. No larger cell was searched, and no other phase unless the film fell into it. Every atom was free, with no symmetry. The other functionals' values are single points on that structure and on its crystal's. By our own marks, a film keeps its phase if at most a twentieth of its middle layers' bonds break, as few are new, and as vectors they lie within 0.35 Å of the crystal's on average. A bond that moves by over 1.2 Å counts as broken.", "known_errors": ["r²SCAN+rVV10's bare surface energies, as means over Wulff shapes, against 17 measured on oxides, nearly all by calorimetry on powders: 28% off on average (our mark is 25%), and 7 are too large in size; the changes between them are 79% off (mark 50%), and 37 of 49 go the right way. This missed our marks. The measurements disagree too: monoclinic ZrO2 has 3.45 J/m² by its heat of solution (Radha et al., 2009), and 1.93 by that of adsorbing water (Drazin and Castro, 2015).", "r²SCAN+rVV10's shifts of the outer atoms, against 18 from diffraction on TiO2, Al2O3, MgO and ZnO: 64% off on average (our mark is 40%), and 12 are too large in size; 16 of 18 have the right sign. This missed our marks.", "The crystals' ionisation energies in HSE06, one-shot or self-consistent, against 9 from photoemission on oxides and GaN: 7% off on average (our mark is 10%), and 3 are too large in size; the changes between them are 71% off (mark 50%), and 24 of 27 go the right way. This missed our marks.", "A search with twice the effort, from another seed, found a lower form, by over 0.02 J/m², in 0 of 40 bare films that keep their phase. The largest gain was 0.00 J/m², or 0% of their mean surface energy.", "The records give the forms so found, but a film with no such start may have missed as much.", "In PBEsol, Quantum ESPRESSO's energies for each area differ from VASP's by 1.1% on average, in 82 of our bare films.", "On average over the 20 of our bare CeO2 films that had both, one-shot HSE06 differs from self-consistent HSE06 by 1.1% in the energy for each area, -0.05 eV (-0.7%) in the ionisation energy and +1.02 eV (+32.1%) in the gap."], "thickness_at_the_crystal's_density_nm": 0.63, "r²SCAN+rVV10_phase": "Of the 32 bonds that its middle has as cut, it has broken 0, and it has made 0 new. As vectors they lie 0.03 Å from the crystal's. The coordination there is 7.0. So it keeps its phase.", "energies": {"about": "The film's energy over that of its crystal, for the area of its two faces, so it's their mean.", "surface_energy_J_per_m2": {"r²SCAN+rVV10": 1.041, "r²SCAN": 0.84, "PBEsol": 0.824, "LDA": 1.015, "one-shot HSE06": 0.801, "HSE06": 0.807, "spread_as_percent_of_the_main_value": 23}, "the_compound's_usual_phase": "cubic (fluorite, Fm-3m)", "the_film's_energy_over_that_phase's_crystal_meV_per_cation": {"r²SCAN+rVV10": 828.4, "r²SCAN": 668.2, "PBEsol": 655.5, "LDA": 808.0, "one-shot HSE06": 637.7, "HSE06": 642.1}}, "r²SCAN+rVV10_stress": {"about": "The film's stress beyond its crystal's, as the mean of its two faces. It's positive where a face would shrink, and x is along the cell's first axis.", "surface_stress_N_per_m": {"xx": 3.55, "yy": 3.55, "xy": 0.0}}, "levels_eV": {"the_top's_vacuum_over_the_bottom's": {"r²SCAN+rVV10": 0.0, "r²SCAN": 0.0, "PBEsol": 0.0, "LDA": 0.0, "HSE06": 0.0}, "about_the_edges": "Against the vacuum beside each face. The film's own edges are its last filled and first empty levels, wherever in the film they lie. The crystal's edges are those of the bulk, placed by the mean potential at the middle layers' cations, so they leave out surface states and confinement.", "the_film's_own_edges": {"r²SCAN+rVV10": {"top": {"ionisation_energy": 6.53, "electron_affinity": 4.44}, "bottom": {"ionisation_energy": 6.53, "electron_affinity": 4.43}, "gap": 2.09}, "one-shot HSE06": {"top": {"ionisation_energy": 7.09, "electron_affinity": 2.66}, "bottom": {"ionisation_energy": 7.08, "electron_affinity": 2.66}, "gap": 4.42}, "HSE06": {"top": {"ionisation_energy": 7.16, "electron_affinity": 3.73}, "bottom": {"ionisation_energy": 7.16, "electron_affinity": 3.72}, "gap": 3.43}}, "the_crystal's_edges": {"r²SCAN+rVV10": {"top": {"ionisation_energy": 6.65, "electron_affinity": 4.48}, "bottom": {"ionisation_energy": 6.65, "electron_affinity": 4.47}, "gap": 2.18}, "one-shot HSE06": {"top": {"ionisation_energy": 7.21, "electron_affinity": 2.76}, "bottom": {"ionisation_energy": 7.2, "electron_affinity": 2.76}, "gap": 4.44}, "HSE06": {"top": {"ionisation_energy": 7.31, "electron_affinity": 3.81}, "bottom": {"ionisation_energy": 7.3, "electron_affinity": 3.81}, "gap": 3.49}}}, "r²SCAN+rVV10_structure": {"about": "Coordinations are Hoppe's effective ones, with their weighted bond lengths. An anion's charge is Bader's, with its hydrogens'. A face's anions are those down to 1.2 Å under its outer layer of cations.", "space_group_within_0.05_A": "P-3m1", "its_cut_leaves_two_like_faces": true, "the_crystal": {"coordination": 8.0, "bond_A": 2.35, "bader_charge_e": 2.39, "anions": ["8 O on 4 cations at 2.35 Å, -1.19 e"]}, "layers_of_cations_from_the_top": {"coordination": [7.0, 7.0], "bond_A": [2.339, 2.339], "bader_charge_e": [2.37, 2.37]}, "spacings_between_them_A": [3.091], "their_changes_from_the_crystal's_percent": [-1.3], "each_face's_anions_and_any_foreign_ones_inside": {"top": ["4 O on 3 cations at 2.34 Å, -1.19 e", "4 O on 4 cations at 2.34 Å, -1.18 e"], "bottom": ["4 O on 3 cations at 2.34 Å, -1.19 e", "4 O on 4 cations at 2.34 Å, -1.18 e"]}, "cell_A": [[7.675, 0.0, 0.0], [3.837, 6.646, 0.0], [0.0, 0.0, 18.6]], "fractional_positions": {"O": "0.0000 0.5001 0.6238; 0.5000 0.5001 0.6238; 0.0000 0.0001 0.6238; 0.5000 0.0001 0.6238; 0.6667 0.6667 0.5399; 0.6667 0.1667 0.5399; 0.1667 0.6667 0.5399; 0.1667 0.1667 0.5399; 0.3334 0.8334 0.4601; 0.8334 0.8334 0.4601; 0.3334 0.3334 0.4601; 0.8334 0.3334 0.4601; 0.0001 0.5000 0.3762; 0.0001 0.0000 0.3762; 0.5001 0.5000 0.3762; 0.5001 0.0000 0.3762", "Ce": "0.3334 0.3333 0.5831; 0.3334 0.8334 0.5831; 0.8334 0.3334 0.5831; 0.8335 0.8334 0.5831; 0.6667 0.1668 0.4169; 0.6667 0.6668 0.4169; 0.1667 0.1667 0.4169; 0.1667 0.6667 0.4169"}}, "run_times": ["a crystal's r²SCAN+rVV10 relaxation in VASP, with steps from PET-MAD (12 atoms): 352 s on 16 vCPUs (AMD EPYC).", "a search of the faces with the learned potential PET-MAD, 2 runs (24 atoms): 109 to 152 s each on 16 vCPUs (AMD EPYC, Intel Xeon).", "a film's r²SCAN+rVV10 relaxation in VASP, with steps from PET-MAD (24 atoms): 404 s on 16 vCPUs (Intel Xeon).", "a film's single points in VASP, in r²SCAN+rVV10, r²SCAN, PBEsol and the LDA, with Bader's charges by critic2 (24 atoms): 600 s on 16 vCPUs (Intel Xeon).", "a film's one-shot HSE06 single point in VASP, after one in r²SCAN+rVV10 (24 atoms): 316 s on 16 vCPUs (AMD EPYC).", "a film's HSE06 single point in VASP, after one in r²SCAN+rVV10 (24 atoms): 1,633 s on 16 vCPUs (Intel Xeon).", "a crystal's single points in VASP, in r²SCAN+rVV10, r²SCAN, PBEsol and the LDA, with Bader's charges by critic2 (12 atoms): 293 s on 8 vCPUs (AMD EPYC).", "a crystal's one-shot HSE06 single point in VASP, after one in r²SCAN+rVV10, 2 runs (12 atoms): 158 to 284 s each on 8 vCPUs (AMD EPYC).", "a crystal's HSE06 single point in VASP, after one in r²SCAN+rVV10, 2 runs (12 atoms): 1,043 to 1,992 s each on 32 vCPUs (AMD EPYC).", "a crystal's single points in VASP, in r²SCAN+rVV10, r²SCAN, PBEsol and the LDA, with Bader's charges by critic2 (12 atoms): 230 s on 16 vCPUs (AMD EPYC)."]}